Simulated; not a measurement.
{"formula": "Fe3TiSb2(PO4)6", "space_group": "P1", "property": "effective masses", "method": {"name": "r²SCAN+U without spin–orbit coupling or phonons, as the bare bands' conductivity masses, averaged over each edge's carriers at 300 K", "program": "The DFT code and BoltzTraP2 26.3.1"}, "notes": ["A carrier's mass is the harmonic mean over directions.", "The distance to the next band is the least at one k-point, among the states within 0.1 eV of the edge.", "A density-of-states mass is that of one band with both spins which would hold as many carriers.", "The moments are held in their order, which a real crystal may have lost at 300 K. Another order, even of nearly the same energy, can halve or double a heavy mass.", "Values are capped at 50 mₑ. A heavier mass is only rough, and the interpolation's noise can make it far too light.", "These masses can depend strongly on the U, and with the same U two codes differed by a quarter in one of our tests. Real carriers in such a crystal may hop as small polarons, which are left out.", "Coordinates of k are in the reciprocal axes of the conventional cell.", "The remaining notes are on the crystal's structure and ground state.", "In our tests on oxides, the gap in r²SCAN with a U missed measured ones by 0.5 eV on average, and was about as often too wide as too narrow.", "r²SCAN+U can choose the wrong magnetic order, or give one to a crystal that really has none.", "With a U, an order of the d orbitals can distort a crystal far more than it really does."], "caution": "Some of these results are doubtful; see the notes after them.", "structure": {"cell": {"a": 8.606, "b": 8.608, "c": 8.895, "alpha": 61.13, "beta": 61.55, "gamma": 60.01}, "sites": [["Fe", "1a", 0, 0, 0], ["Fe", "1a", 0.1929, 0.198, 0.4129], ["Fe", "1a", 0.7012, 0.7011, 0.8985], ["Ti", "1a", 0.4992, 0.5012, 0.4983], ["Sb", "1a", 0.3283, 0.3375, 0.9988], ["Sb", "1a", 0.8405, 0.8423, 0.4776], ["P", "1a", 0.104, 0.4032, 0.6872], ["P", "1a", 0.3211, 0.8962, 0.1817], ["P", "1a", 0.4036, 0.8091, 0.6832], ["P", "1a", 0.598, 0.32, 0.1882], ["P", "1a", 0.8081, 0.1045, 0.6872], ["P", "1a", 0.8918, 0.6, 0.1887], ["O", "1a", 0.0795, 0.2456, 0.8619], ["O", "1a", 0.091, 0.4326, 0.193], ["O", "1a", 0.1386, 0.3677, 0.5196], ["O", "1a", 0.141, 0.8995, 0.1885], ["O", "1a", 0.2486, 0.8189, 0.8577], ["O", "1a", 0.26, 0.4652, 0.6557], ["O", "1a", 0.2831, 0.095, 0.188], ["O", "1a", 0.3672, 0.9762, 0.5146], ["O", "1a", 0.3779, 0.7476, 0.3489], ["O", "1a", 0.4311, 0.2871, 0.1882], ["O", "1a", 0.4637, 0.6223, 0.6537], ["O", "1a", 0.4828, 0.8787, 0.0076], ["O", "1a", 0.5195, 0.3764, 0.3556], ["O", "1a", 0.5887, 0.8067, 0.6848], ["O", "1a", 0.6204, 0.2624, 0.6606], ["O", "1a", 0.6339, 0.4811, 0.0137], ["O", "1a", 0.7452, 0.5204, 0.3502], ["O", "1a", 0.7646, 0.1368, 0.2012], ["O", "1a", 0.8033, 0.9214, 0.6905], ["O", "1a", 0.8244, 0.0744, 0.8606], ["O", "1a", 0.8771, 0.6374, 0.0095], ["O", "1a", 0.8927, 0.766, 0.2052], ["O", "1a", 0.919, 0.5866, 0.6904], ["O", "1a", 0.9729, 0.1413, 0.5179]], "relaxed_in": "r²SCAN+U (U = 2.5 eV on Fe and 1.4 eV on Ti)", "starting_structure": "a calculated one from the Materials Project"}, "values": {"electron_mass_mₑ": "over 50", "electron_masses_by_direction_mₑ": {"at 10° from the normal to the ab plane": "over 50", "at 18° from [1−10]": "over 50", "at 15° from a": "over 50"}, "electron_density_of_states_mass_mₑ": 24, "effective_density_of_conduction_states_at_300_K_per_cm3": 2.9e+21, "conduction_bottom_at": "zone-boundary point k = (0, 0, 0.5)", "distance_to_the_next_conduction_band_of_its_spin_eV": 0.01, "distance_to_the_conduction_bottom_of_the_other_spin_eV": 0.02, "hole_mass_mₑ": "over 50", "hole_masses_by_direction_mₑ": {"along [01−1]": "over 50", "at 9° from [011]": "over 50", "at 8° from the normal to the bc plane": "over 50"}, "hole_density_of_states_mass_mₑ": 15, "effective_density_of_valence_states_at_300_K_per_cm3": 1.4e+21, "valence_top_at": "zone-boundary point k = (0, 0, 0.5)", "distance_to_the_next_valence_band_of_its_spin_eV": 2.1, "distance_to_the_valence_top_of_the_other_spin_eV": 1.74}, "ground_state": {"method": "r²SCAN+U", "program": "dft", "energy_above_hull_meV_per_atom": 52, "magnetic_order": "ferrimagnetic"}, "notes_on_the_results": {"notes": ["Electrons, whose edge lies at the zone-boundary point k = (0, 0, 0.5): 120 mₑ at 10° from the normal to the ab plane, 320 at 18° from [1−10] and 440 at 15° from a, with a harmonic mean of 210. Their density-of-states mass, that of one band with both spins which would hold as many carriers as all their valleys do, is 23.5 mₑ. At the edge's own wavevector, the next band of its spin lies 0.19 eV higher. Among the states within 0.1 eV of the edge, that vertical distance falls to about 0.01 eV. The other spin's edge lies about 0.02 eV higher.", "Holes, whose edge lies at the zone-boundary point k = (0, 0, 0.5): 60 mₑ along [01−1], 1400 at 9° from [011] and 3800 at 8° from the normal to the bc plane, with a harmonic mean of 170. Their density-of-states mass, that of one band with both spins which would hold as many carriers as all their valleys do, is 14.6 mₑ. At the edge's own wavevector, the next band of its spin lies 2.12 eV lower. Among the states within 0.1 eV of the edge, that vertical distance falls to about 2.10 eV. The other spin's edge lies about 1.74 eV lower.", "The gap of these bands, 0.51 eV, is well under HSE06's, 1.01, but HSE06 can overstate the gaps of such compounds, so either may be the nearer.", "The real crystal may be a metal, without these band edges.", "The remaining notes are on the crystal's structure and ground state.", "The crystal's relaxation began in space group R3 with 36 atoms in the primitive cell, and didn't keep that symmetry."], "on_the_method": {"known_error": "We have no test on magnets or on bands as narrow as its electrons' and holes', whose masses depend strongly on the functional and the U, and whose real carriers often hop as small polarons."}}, "run_times": {"this_property": ["r²SCAN+U single point with band energies, 5 runs (36 atoms, 108 k-points, spin-polarised): from 1.7 min (bands at 1 k-point) to 6.8 min (bands at 320 k-points) on 16 vCPUs (AMD EPYC), summing to 20 min.", "BoltzTraP2, band interpolation and Boltzmann transport (36 atoms, 7 bands, 70 irreducible k-points): 4 s on 4 vCPUs (AMD EPYC).", "Together these used 5.3 vCPU-hours."]}}